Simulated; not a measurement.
{"formula": "Cs2MnGeCl6", "space_group": "Fm-3m", "property": "magnetocrystalline anisotropy and orbital moments", "method": {"name": "r²SCAN with spin–orbit coupling, in the projected form, by second variation", "program": "dft", "known_error": "On insulators with first-row d³ or high-spin d⁵ ions in our tests, it missed the measured anisotropy by up to 0.35 meV per magnetic atom. On eight of those in the DFT code, second variation missed by up to 0.13 meV, which was half of that crystal's measured value, and gave the wrong sign for one with a tiny anisotropy. r²SCAN has no unique form for spins that can tilt. On 60 random magnets with small cells, in the DFT code but with older PAW data and coarser k-meshes, the spin–orbit part in its multicollinear form, which we trust less, differed from the projected form's by a median of 21%, and had the other sign for 6. In the projected form, second variation came within 10% of self-consistent runs for 56 of the 58 of those that had both."}, "notes": ["In the calculated order, spins are opposed in half of the Mn–Mn pairs at 7.31 Å and in all at 10.34 Å. The real crystal's pattern can be another.", "Spin–orbit coupling is added to the collinear state by second variation. In r²SCAN the spin moments within atomic spheres are Mn ±4.41 μB. This calculation leaves out the U, so its moments and gap differ from the ground state's. Without spin–orbit coupling, and on a rough k-mesh, the gap is about 2.7 eV.", "The anisotropy is for 0 K, and includes the dipolar energy. We haven't tested the orbital moments against measurements.", "The remaining notes are on the crystal's structure and ground state.", "In our tests on five chlorides and bromides, the gap in r²SCAN with a U was up to 1.5 eV too narrow.", "r²SCAN+U+rVV10 can choose the wrong magnetic order, or give one to a crystal that really has none."], "caution": "Some of these results are doubtful; see the notes after them.", "values": {"anisotropy_constant_MJ_per_m3": -0.014, "anisotropy_energy_meV_per_magnetic_atom": -0.024, "easy_plane_at_right_angles_to": "[1 1 −1]", "direction_is_clear_of_the_known_error": false, "orbital_moments_μB": {"spins along [1 1 −1]": {"Mn": 0.005}, "spins along [1 −1 0]": {"Mn": 0.005}}}, "structure": {"cell": {"a": 10.339}, "sites": [["Cs", "8c", 0.25, 0.25, 0.25], ["Mn", "4a", 0, 0, 0], ["Ge", "4b", 0.5, 0.5, 0.5], ["Cl", "24e", 0.2446, 0, 0]], "relaxed_in": "r²SCAN+U+rVV10 (U = 1.7 eV on Mn)", "starting_structure": "a calculated one from the Open Quantum Materials Database"}, "ground_state": {"method": "r²SCAN+U+rVV10", "program": "dft", "energy_above_hull_meV_per_atom": 21, "magnetic_order": "antiferromagnetic"}, "notes_on_the_results": {"notes": ["The spins come out lying in the plane at right angles to [1 1 −1]. Along [1 1 −1] they cost 0.0245 meV per magnetic atom more, so K = −0.0142 MJ/m³. K is less than semilocal functionals usually miss by in an insulator, so which direction is easier isn't settled. The order has less symmetry than the crystal, and this is for the domain whose spins are reversed by the shortest step along [110] and kept by that along [011].", "In meV per magnetic atom, the energy along [1 −1 0] less that along [1 1 −1] is made of +0.0000 from spin–orbit coupling in second variation and −0.0244 from the dipolar fields between the atoms (without a sample's shape). Half the change in each element's spin–orbit energy is Cs +0.0000, Mn +0.0003, Ge −0.0002, Cl −0.0002. That splits what two elements cause together equally between them, and would add up to the first part if second order were exact.", "Orbital moments are means over a site's atoms, projected on orthogonalised (Löwdin) atomic orbitals, in second variation, and positive where parallel to the atom's spin.", "The dipolar part is summed over the spin density of the run without spin–orbit coupling. It leaves out each atom's field on itself, taking an atom to be all the points that lie nearest to it.", "In its projected form, r²SCAN sees the spin density only along the direction that is being tested, so a tilt of the spins away from that direction has no exchange field.", "By the DFT code's own check, second variation's spin–orbit part may be off even in sign, through terms of higher order in the coupling or too coarse a k-mesh.", "The finest k-mesh has 200 points, with a smearing of 0.05 eV. The directions are compared by their free energies at that smearing. The PAW data and the cutoff, of 528 eV, are the defaults of the DFT code."]}, "run_times": {"this_property": ["r²SCAN single point (20 atoms, 25 k-points, spin-polarised): 8 s on 8 vCPUs (Intel Xeon).", "NumPy and SciPy, dipolar sum over the spin density: 10 s on 8 vCPUs (Intel Xeon).", "r²SCAN single point with force-theorem magnetic anisotropy, continued from the converged state, 2 runs (20 atoms, 25 k-points, spin-polarised): 36 s and 99 s (200-point k-mesh for the non-self-consistent bands) on 8 vCPUs (Intel Xeon).", "Together these used 20 vCPU-minutes."]}}